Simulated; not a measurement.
{"formula": "LaMgPdCu", "space_group": "R3m", "property": "relaxed structure and formation energy", "method": {"name": "r²SCAN", "program": "dft", "known_error": "On alloys and other crystals with few anions or none in our tests, it missed measured formation enthalpies by 0.05 eV per atom and volumes by 1.5% on average. Its competing phases and elements may have used any of our builds. Put on one zero, their energies agreed within 0.13 meV per atom in nine of ten, but about one magnetic run in fifty ended in another state."}, "notes": ["A learned potential took the relaxation's first steps, and DFT finished it. No distortion of lower symmetry was looked for, except any that an order of spins or orbitals brings, so the crystal may be unstable against one.", "The hull is built from a list of measured and predicted phases of these elements, in the same method. Most of those were relaxed by a learned potential and then loosely by DFT, which in a few left the potential's cell as it was.", "In our tests the cohesive energies of 22 transition metals missed by 0.4 eV per atom on average, and a compound carries its elements' errors in proportion.", "The states at the Fermi level are averaged over about 0.1 eV.", "Our list of phases has no other structure of this formula, so none was compared."], "structure": {"cell": {"a": 4.551, "c": 14.389}, "sites": [["La", "3a", 0, 0, 0], ["Mg", "3a", 0, 0, 0.4978], ["Pd", "3a", 0, 0, 0.7933], ["Cu", "3a", 0, 0, 0.2054]], "relaxed_in": "r²SCAN", "before_relaxation": {"source": "a calculated one from the Alexandria database", "space_group": "R3m", "cell": {"a": 4.587, "c": 14.318}, "sites": [["La", "3a", 0, 0, 0], ["Mg", "3a", 0, 0, 0.4978], ["Pd", "3a", 0, 0, 0.7906], ["Cu", "3a", 0, 0, 0.2083]]}}, "values": {"formation_energy_eV_per_atom": -0.464, "energy_above_hull_meV_per_atom": 51, "cohesive_energy_eV_per_atom": 3.87, "band_gap_eV": 0.0, "states_at_fermi_level_per_eV_per_atom": 0.53, "unenhanced_sommerfeld_coefficient_mJ_per_K2_per_mol_of_atoms": 1.25, "density_g_per_cm3": 6.43, "volume_Å3_per_atom": 21.51, "magnetic_order": "none", "dimensions_of_bonding": 3, "is_polar": true, "nearest_neighbours_Å": {"Mg–Pd": 2.68, "Mg–Cu": 2.69, "La–Cu": 2.96}, "neighbours": {"La": "4 Cu (1 at 2.96 and 3 at 3.21 Å), 4 Pd (1 at 2.97 and 3 at 3.20 Å) and 6 Mg (3 at 3.54 and 3 at 3.58 Å)", "Mg": "3 Pd at 2.68 Å, 3 Cu at 2.69 Å and 6 La (3 at 3.54 and 3 at 3.58 Å) [distorted icosahedron]", "Pd": "3 Mg at 2.68 Å, 3 Cu at 2.86 Å and 4 La (1 at 2.97 and 3 at 3.20 Å)", "Cu": "3 Mg at 2.69 Å, 3 Pd at 2.86 Å and 4 La (1 at 2.96 and 3 at 3.21 Å)"}, "lowest_mixture_of_other_formulas": [{"formula": "LaMg2Cu9", "space_group": "P6_3/mmc", "share_of_atoms": 0.333, "formation_energy_eV_per_atom": -0.149, "structure_is_from": "the Materials Project"}, {"formula": "LaMgPd", "space_group": "P-62m", "share_of_atoms": 0.333, "formation_energy_eV_per_atom": -0.659, "structure_is_from": "the Materials Project"}, {"formula": "La2MgPd2", "space_group": "P4/mbm", "share_of_atoms": 0.278, "formation_energy_eV_per_atom": -0.737, "structure_is_by_analogy": true}, {"formula": "MgPd", "space_group": "Pm-3m", "share_of_atoms": 0.056, "formation_energy_eV_per_atom": -0.717, "structure_is_from": "the Materials Project"}], "energy_above_that_mixture_meV_per_atom": 51}, "notes_on_the_results": {"notes": ["The formation energy is relative to double hcp La, hcp Mg, fcc Pd (ferromagnetic in r²SCAN, unlike the real metal; the moments lower that metal by about 10 meV per Pd atom) and fcc Cu.", "No lower state came from starting with parallel or opposed spins."]}, "run_times": {"relaxation_and_ground_state": ["The learned potential PET-MAD, first guess at the structure, which DFT may not use (4 atoms): 12 s on 4 vCPUs (AMD EPYC).", "r²SCAN single point, 7 runs: from 7 s (4 atoms, 432 k-points, light settings) to 23 s (8 atoms, 256 k-points, spin-polarised, light settings) on 4 vCPUs (AMD EPYC), summing to 78 s.", "r²SCAN single point, 2 runs (8 atoms, spin-polarised, light settings): 12 s (216 k-points) and 12 s (256 k-points) on 16 vCPUs (AMD EPYC).", "r²SCAN relaxation (4 atoms, 448 k-points, 5 steps): 20 s on 4 vCPUs (AMD EPYC).", "r²SCAN relaxation (4 atoms, 2,700 k-points, 5 steps): 18 s on 16 vCPUs (AMD EPYC).", "r²SCAN single point with band energies (4 atoms, 675 k-points, bands at 292 k-points): 19 s on 4 vCPUs (AMD EPYC).", "Together these used 20 vCPU-minutes."]}}